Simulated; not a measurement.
{"formula": "Ca3RhGe3", "space_group": "Cmcm", "property": "Bader charges", "method": {"name": "r²SCAN, with Bader's analysis of the density", "program": "our DFT code", "known_error": "In our tests on over 100 crystals, our DFT code's and VASP's mean charges of an element differed by 0.01 e in the median, and by about 0.3 e at most, in perchlorates, where our DFT code's match a calculation with all the electrons."}, "notes": ["Sites are numbered by element in the order of the structure's list, and are given only where an element's atoms differ by 0.05 e or more.", "A Bader charge is not an oxidation state: in a salt it's usually smaller, and in an alloy it also counts how the atoms share the space.", "Our own script averages the atoms' charges, and gives any maximum of the density on a bond between two like atoms of a non-metal or metalloid to those atoms.", "Electrons between the atoms, as in an electride, count as an atom's unless the density has a maximum there."], "values": {"mean_charges_e": {"Ca": 1.35, "Rh": -0.96, "Ge": -1.03}, "charges_of_unlike_sites_e": {"Ge1": -1.4, "Ge2": -0.85}, "mean_basin_volumes_Å3": {"Ca": 14.4, "Rh": 26.8, "Ge": 27.9}}, "structure": {"cell": {"a": 4.218, "b": 10.738, "c": 13.581}, "sites": [["Ca", "4c", 0, 0.0029, 0.25], ["Ca", "8f", 0, 0.2812, 0.6014], ["Rh", "4a", 0, 0, 0], ["Ge", "4c", 0, 0.2931, 0.25], ["Ge", "8f", 0, 0.4329, 0.0907]], "relaxed_in": "r²SCAN", "starting_structure": "a calculated one from the Alexandria database"}, "ground_state": {"method": "r²SCAN", "program": "our DFT code", "energy_above_hull_meV_per_atom": 61, "magnetic_order": "none"}, "run_times": {"this_property": ["Our DFT code, r²SCAN single point with Bader charges (14 atoms, 324 k-points): 16 s on 16 vCPUs (AMD EPYC)."]}}